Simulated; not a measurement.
{"formula": "Zr3Ir2", "space_group": "P-3m1", "property": "orbital make-up of the electronic states", "method": {"name": "r²SCAN, with Löwdin's projections of the states", "program": "our DFT code", "known_error": "In our tests on 61 crystals, our DFT code and VASP agreed within 0.05 eV on a centre and 1 point on a share nine times in ten, but another choice of orbitals often changes a share by 10 to 60% of itself, and typically moves a centre by 0.1 eV, or by 0.3 for an early metal's d and 0.7 for a metal's p."}, "notes": ["Our DFT code projects the states on free atoms' orbitals, made orthogonal by Löwdin's method, and our own script averages over energy, so counts and shares are approximate.", "A shell's centre is the mean energy of the middle 80% of its filled states, over all its element's atoms, and its marks are the means around their 10% and 90% points. Its count includes its share of the bonds, so a formally empty shell has one too.", "Energies are from the Fermi level, and states are counted down to −12 eV, or −17 for Zr 4d. A shell may have gaps between its marks, so its centre is a mean and needn't be a level. Weight in a distant band can pull a mark far out, and the centre too.", "Densities of states are of both spins, and are converged to about 5%, except beside narrow peaks and in dips. Those at the Fermi level are averaged over about 0.1 eV, so beside a steep edge they take in its tail.", "The rest of the states lies in shells that aren't named, such as most elements' outer s, or in no orbital, as between the atoms. Most metals' empty p shells aren't projected on, so their neighbours' counts and shares take in part of that weight.", "These states are calculated without spin–orbit coupling, which would split Ir 5d."], "structure": {"cell": {"a": 4.554, "c": 5.703}, "sites": [["Zr", "1a", 0, 0, 0], ["Zr", "2d", "1/3", "2/3", 0.3422], ["Ir", "2d", "1/3", "2/3", 0.8275]], "relaxed_in": "r²SCAN", "starting_structure": "a calculated one from the Alexandria database"}, "values": {"filled_shells": {"Zr 4d": {"electrons_per_atom": 2.9, "centre_eV": -2.74, "lower_mark_eV": -5.0, "upper_mark_eV": -0.5}, "Ir 5d": {"electrons_per_atom": 7.9, "centre_eV": -3.58, "lower_mark_eV": -4.7, "upper_mark_eV": -2.4}}, "states_at_the_fermi_level_per_eV_per_atom": 0.58, "mean_states_per_eV_per_atom_in_ranges_from_the_fermi_level": {"−1.5 to 0 eV": 0.56, "−0.3 to 0 eV": 0.63, "0 to 0.3 eV": 0.47, "0 to 1.5 eV": 1.13}, "shares_at_the_fermi_level_percent": {"Zr 4d": 68, "Ir 5d": 15, "the rest": 18}, "states_at_the_fermi_level_per_eV_per_atom_of_its_element": {"Zr 4d": 0.66, "Ir 5d": 0.22}}, "ground_state": {"method": "r²SCAN", "program": "our DFT code", "energy_above_hull_meV_per_atom": 51, "magnetic_order": "none"}, "notes_on_the_results": {"notes": ["Within 1.5 eV of the Fermi level the density of states, per eV and atom and averaged over about 0.1 eV, is highest (1.95) at +0.90 eV. Within 1.5 eV of the Fermi level it is lowest (0.43) at −0.55 eV.", "The remaining notes are on the crystal's structure and ground state.", "Another structure of this formula, one built by analogy with a form of Ho₃Ir₂, in space group I4/mcm, lies 36 meV per atom below the crystal."]}, "run_times": {"this_property": ["Our DFT code, r²SCAN single point with density of states (5 atoms, 486 k-points, 3,468-point k-mesh for the density of states): 22 s on 4 vCPUs (AMD EPYC)."]}}